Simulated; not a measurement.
{"subject": "Diffusion of one Pt adatom on Mo(110) under 3% of biaxial compression", "series": ["Adatoms on Mo(110) under 3% of biaxial compression, in which the adatom changes", "Pt adatoms on Mo(110), under strain, in which the biaxial strain changes"], "substrate": "The cell has Mo₆₄ and one adatom, in 10.56 × 10.56 Å at 109°, and is 22.2 Å high. It was cut from the bcc crystal (a = 3.143 Å in r²SCAN+rVV10), with close-packed rows along x, and its lowest 32 atoms are held. The clean slab was relaxed in each semilocal method, also from one random shake, which found nothing lower by over 0.02 eV. No other reconstruction was tried, whatever the real face does.", "method": {"r²SCAN+rVV10": "Plane-wave PAW in the DFT code, with a cutoff of 570 eV (the middle of a smooth one), 3 × 3 k-points centred on Γ, Gaussian smearing of 0.15 eV extrapolated to zero, and a dipole correction. Sites and saddles were run without spin, unless a test of each found a lower magnetic state. Each site and saddle is converged to 0.03 eV/Å on DFT's own forces, and each saddle's DFT curvature along its path is negative or nearly zero, unless a doubt says otherwise. Forces had an SCF tolerance of 1e-6 eV an atom, which is looser than the default. Each energy had the default, and the program's search for lower electronic states.", "PBEsol": "Converged in the same way at its own lattice constant (-0.4%), with a cutoff of 420 eV. Its points began at r²SCAN+rVV10's, and it had no search of its own for other sites or paths.", "RPBE": "Converged in the same way at its own lattice constant (+1.0%), with a cutoff of 420 eV. Its points began at r²SCAN+rVV10's, and it had no search of its own for other sites or paths.", "search": "The learned potential PET-MAD-S v1.6.0 and then PET-OMAD-S v1.0.0, corrected to this case's 9 r²SCAN+rVV10 points, proposed the structures. From 6 unlike places it found 1 site and traced 2 paths between sites, and 2 exchanges with one surface atom, of which DFT followed the lowest if it came within about 0.6 eV of the hops. Every energy here is DFT's, but which sites a saddle joins, and the stability of each point in other directions, rest on that corrected potential. An exchange that DFT didn't follow can still end far below the adatom's lowest site.", "left_out": "The energies have no zero-point or thermal part, and no spin–orbit coupling. The cell is neutral, and the surface has no defects but those named."}, "known_errors": ["No measurement on a strained, capped, alloyed or partly covered metal was compared. Against 87 measured barriers on flat faces, mostly of metals, r²SCAN+rVV10's median error is 26% (0.08 eV), more often too high than too low, which misses our mark of 20%. Between cases that share an adatom or a substrate and differ by over 0.1 eV, it has the right order in 169 of 186 pairs, with a mean error of 47% of the mean difference. The measurements have errors too, and those of different laboratories sometimes differ severalfold. On the 67 that all three have, the median errors are 25% in r²SCAN+rVV10, 26% in PBEsol and 19% in RPBE.", "Against 26 measured adsorption energies of metal atoms, nearly all on metals, r²SCAN+rVV10's median error is 26% (0.53 eV; always guessing the measured median gives 15%), and it binds too strongly in 21. That misses our mark of 10%.", "A harder search from other starts, begun on another potential, was made for 24 random cases of this sort. It changed none of 31 barriers by over 0.03 eV, and 2 more had a value in only one of the searches. Rearranged structures are only met by chance, and it met one over 0.1 eV below the usual search's lowest in 1 of those cases. In one its lowest site was 1.6 eV (20%) higher.", "In 15 random cases on flat metals, two more layers with a finer k-mesh and more vacuum changed barriers by a mean of 0.01 eV (2% of their mean size) and at most 0.03 eV, and adsorption energies by a mean of 0.04 eV (1% or less of their mean size) and at most 0.14 eV. In 1 case the larger cell gave no barrier. In one more the two cells' lowest sites were unlike structures, 2.8 eV apart.", "In 11 random cases on flat metals, a wider cell changed barriers by a mean of 0.01 eV (3% of their mean size) and at most 0.07 eV, and adsorption energies by a mean of 0.04 eV (1% of their mean size) and at most 0.11 eV. In one more the two cells' lowest sites were unlike structures, 1.1 eV apart."], "meanings": "An adsorption energy is from the clean slab and the free atom, and is negative where the atom binds. A barrier for hopping is the highest saddle on the lowest route that was found from the adatom's lowest site to a copy of it, less that site's energy. A structure counts as rearranged, and not as a site, if an atom of the slab has left its place, or if the adatom lies over 2 Å below where it would touch the slab from above (by covalent radii).", "energies_eV": {"barrier for hopping, in the easiest direction": {"r²SCAN+rVV10": 0.6, "PBEsol": 0.596, "RPBE": 0.516}, "adsorption energy": {"r²SCAN+rVV10": -6.632, "PBEsol": -6.872, "RPBE": -5.67}}, "agreement_between_methods": ["The barrier for hopping spans 0.084 eV among these 3 methods, or 15% of their mean size.", "The adsorption energy spans 1.202 eV among these 3 methods, or 19% of their mean size.", "They agree on the sign of each energy that more than one of them gives."], "rates_per_second": {"about": "At 25, 100, 250 and 400 °C, for crossing one copy of that saddle from the site that its barrier counts from, by transition-state theory with no tunnelling or recrossing. Every method takes r²SCAN+rVV10's prefactors, which treat the adatom alone, on a held slab, as a quantum harmonic oscillator. The prefactors haven't been checked against measurements, and an error of 0.1 eV in a barrier changes a rate 49-fold at 25 °C and 5.6-fold at 400 °C.", "hopping, in the easiest direction": {"prefactor": "1.2e12, 1.2e12, 1.2e12, 1.2e12 (from vibrations of 1.1, 2.5 and 4.4 THz at the site, and 2.3 and 4.5 THz across the saddle)", "r²SCAN+rVV10": "8.6e1, 9.4e3, 2.0e6, 3.8e7", "PBEsol": "1.0e2, 1.1e4, 2.2e6, 4.1e7", "RPBE": "2.3e3, 1.3e5, 1.3e7, 1.6e8", "fastest_over_slowest": "26, 14, 6.4, 4.3"}}, "routes_in_r²SCAN+rVV10": {"barrier for hopping, in the easiest direction": "Routes of this height span the whole plane. On the corrected potential one of them has 1 move, of 2.6 Å, and advances by (2.6, 0.0) Å."}, "sites_and_saddles_in_r²SCAN+rVV10": {"lowest site": {"place": "a long bridge (the lattice's own site)", "nearest_neighbours_A": "2 Mo at 2.51, 2 Mo at 2.85", "height_over_the_clean_slab's_outermost_atom_A": 1.95, "most_displaced_atom_of_the_slab": "Mo, by 0.09 Å", "adatom's_Bader_charge_e": -0.77, "adatom's_Hirshfeld_moment_muB": 0.0, "change_in_the_work_function_eV": -0.21, "atoms_around_the_adatom_A": "Pt 0.00 0.00 0.00; Mo -0.93 -1.32 -1.93; Mo 0.93 1.32 -1.93; Mo -1.75 1.24 -1.88; Mo 1.75 -1.24 -1.88; Mo 0.00 0.00 -4.13"}, "saddle of the hop": {"energy_over_the_lowest_site_eV": 0.6, "place": "a short bridge", "nearest_neighbours_A": "2 Mo at 2.47", "height_over_the_clean_slab's_outermost_atom_A": 2.02, "most_displaced_atom_of_the_slab": "Mo, by 0.09 Å", "adatom's_Bader_charge_e": -0.75, "adatom's_Hirshfeld_moment_muB": 0.0, "change_in_the_work_function_eV": -0.16, "adatom's_rough_share_of_the_motion_along_the_path": 0.94, "atoms_around_the_adatom_A": "Pt 0.00 0.00 0.00; Mo -0.48 1.33 -2.02; Mo 0.48 -1.33 -2.02; Mo 2.19 1.23 -1.96; Mo -2.19 -1.23 -1.96; Mo -3.09 1.25 -2.00; Mo 3.09 -1.25 -2.00"}}, "clean_surface": {"work_function_eV": {"r²SCAN+rVV10": 4.89, "PBEsol": 4.84, "RPBE": 4.56}, "top_layer's_d_band_centre_from_the_Fermi_level_eV": {"r²SCAN+rVV10": {"Mo": -0.26}}}, "free_atom": {"moment_muB": {"r²SCAN+rVV10": 2.0, "PBEsol": 2.0, "RPBE": 2.0}, "has_fractional_occupations_in": ["PBEsol"]}, "run_times": ["r²SCAN+rVV10 relaxation of a bulk metal in the DFT code (1 atoms): 9 s on 8 vCPUs (AMD EPYC).", "r²SCAN+rVV10 relaxation of a clean slab (64 atoms): 352 s on 16 vCPUs (AMD EPYC).", "search for sites and paths on the learned potential PET-MAD-S v1.6.0 (65 atoms): 256 s on 8 vCPUs (Intel Xeon).", "r²SCAN+rVV10 single points that steer the search in the DFT code, 2 runs (65 atoms): 18 to 19 s each on one H100.", "search for sites and paths on the learned potential PET-OMAD-S v1.0.0, corrected to the DFT points so far, 2 runs (65 atoms): 98 to 156 s each on 8 vCPUs (AMD EPYC, Intel Xeon).", "r²SCAN+rVV10 points that settle a minimum, and its search for lower states, in the DFT code (65 atoms): 63 s on one H100.", "r²SCAN+rVV10 points that settle a saddle, and its search for lower states, in the DFT code (65 atoms): 55 s on one H100.", "r²SCAN+rVV10 single point of a clean slab, with the search for lower states, in the DFT code (64 atoms): 789 s on 16 vCPUs (Intel Xeon 6975P-C).", "r²SCAN+rVV10 states of a free atom in the DFT code (1 atoms): 323 s on 8 vCPUs (AMD EPYC).", "r²SCAN+rVV10 single points for the adatom's vibrations in the DFT code, 2 runs (65 atoms): 26 to 27 s each on one H100.", "PBEsol relaxation of a bulk metal in the DFT code (1 atoms): 7 s on 8 vCPUs (AMD EPYC).", "PBEsol relaxation of a clean slab, 2 runs (64 atoms): 20 to 343 s each on 16 vCPUs (AMD EPYC).", "PBEsol single point of a clean slab, with the search for lower states, in the DFT code (64 atoms): 270 s on 16 vCPUs (AMD EPYC).", "PBEsol states of a free atom in the DFT code (1 atoms): 16 s on 8 vCPUs (AMD EPYC).", "PBEsol points that settle a minimum, and its search for lower states, in the DFT code (65 atoms): 28 s on one H100.", "PBEsol points that settle a saddle, and its search for lower states, in the DFT code (65 atoms): 28 s on one H100.", "RPBE relaxation of a bulk metal in the DFT code (1 atoms): 7 s on 8 vCPUs (AMD EPYC).", "RPBE relaxation of a clean slab, 2 runs (64 atoms): 24 to 250 s each on 16 vCPUs (AMD EPYC).", "RPBE single point of a clean slab, with the search for lower states, in the DFT code (64 atoms): 292 s on 16 vCPUs (AMD EPYC).", "RPBE states of a free atom in the DFT code (1 atoms): 24 s on 8 vCPUs (AMD EPYC).", "RPBE points that settle a minimum, and its search for lower states, in the DFT code (65 atoms): 27 s on one H100.", "RPBE points that settle a saddle, and its search for lower states, in the DFT code (65 atoms): 30 s on one H100."]}